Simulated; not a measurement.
{"formula": "Cs6OCl4", "space_group": "R-3c", "property": "Seebeck coefficient against doping and temperature", "of": {"carriers": "electrons"}, "method": {"name": "Boltzmann equation at a constant relaxation time, on HSE06's bands with spin–orbit coupling, as our own script fitted them to its levels and r²SCAN's", "program": "The DFT code and BoltzTraP2 26.3.1", "known_error": "In our only tests with gaps over 1 eV in r²SCAN, on three oxides and TiCoSb, whose gaps reach 2.2 eV, it fell short of all 14 measured coefficients, typically by a third. Our checks add no k-points between the lines that a note describes, so a value can occasionally be off by several times what they show, above all where many bands cross near an edge, as in a supercell."}, "notes": ["Each mass is that of one parabolic band with as many electrons and the same conductivity or Seebeck coefficient.", "The values without an axis are for grains of all orientations side by side.", "While one sign of carrier conducts, the coefficient depends on how the relaxation time changes with energy, and not on its length. The second set of values has scattering in proportion to the density of states, which in doped crystals missed measurements by more, nearly always falling short, and sometimes had the wrong sign.", "The highest power factor is sought among the dopings of 10¹⁷ to 10²¹ per cm³ that give the coefficient the carriers' own sign, and leave the Fermi level within 0.5 eV of the gap.", "Doping only moves the Fermi level in the static crystal's bands, which is crude at 10²¹ per cm³. Phonon drag and polarons are left out, and whether the crystal can be so doped or so heated isn't calculated.", "The remaining notes are on the crystal's structure and ground state.", "The gap in r²SCAN+rVV10 is typically 20 to 30% too narrow, by our tests."], "caution": "Some of these results are doubtful; see the notes after them.", "structure": {"cell": {"a": 13.091, "c": 16.623}, "sites": [["Cs", "36f", 0.0334, 0.1907, 0.4008], ["O", "6b", 0, 0, 0], ["Cl", "6a", 0, 0, 0.25], ["Cl", "18e", 0.3834, 0, 0.25]], "relaxed_in": "r²SCAN+rVV10", "starting_structure": "a measured one from the Crystallography Open Database"}, "values": {"net_doping_per_cm3": [1e+18, 1e+19, 1e+20, 1e+21], "seebeck_coefficient_microvolt_per_K": {"300 K": [-379, -191, -59, null], "600 K": [-469, -275, -108, null], "900 K": [-523, -327, -148, null]}, "seebeck_coefficient_with_scattering_by_density_of_states_microvolt_per_K": {"300 K": [-334, -151, -36, null], "600 K": [-421, -228, -71, null], "900 K": [-472, -276, -103, null]}, "seebeck_coefficient_by_axis_microvolt_per_K": {"a": {"300 K": [-379, -190, -59, null], "600 K": [-469, -274, -107, null], "900 K": [-523, -326, -147, null]}, "c": {"300 K": [-379, -191, -59, null], "600 K": [-470, -275, -109, null], "900 K": [-525, -328, -150, null]}}, "conductivity_over_relaxation_time_1e18_per_ohm_m_s": {"300 K": [0.067, 0.67, 6.2, null], "600 K": [0.065, 0.64, 6.1, null], "900 K": [0.062, 0.62, 5.9, null]}, "conductivity_over_relaxation_time_by_axis_1e18_per_ohm_m_s": {"a": {"300 K": [0.068, 0.67, 6.3, null], "600 K": [0.065, 0.65, 6.1, null], "900 K": [0.063, 0.62, 5.9, null]}, "c": {"300 K": [0.066, 0.65, 6.1, null], "600 K": [0.063, 0.63, 6.0, null], "900 K": [0.061, 0.61, 5.9, null]}}, "fermi_level_above_the_conduction_band_bottom_eV": {"300 K": [-0.05, 0.02, 0.18, null], "600 K": [-0.15, -0.02, 0.17, null], "900 K": [-0.28, -0.09, 0.15, null]}, "conductivity_mass_in_electron_masses": {"300 K": [0.42, 0.42, 0.45, null], "600 K": [0.44, 0.44, 0.46, null], "900 K": [0.45, 0.46, 0.48, null]}, "seebeck_mass_in_electron_masses": {"300 K": [0.41, 0.41, 0.43, null], "600 K": [0.41, 0.42, 0.42, null], "900 K": [0.42, 0.42, 0.43, null]}, "highest_power_factor_over_relaxation_time_1e10_W_per_m_K2_s": {"300 K": 2.6, "600 K": 7.2, "900 K": 13}, "doping_at_that_power_factor_per_cm3": {"300 K": 2e+19, "600 K": 7e+19, "900 K": 1e+20}, "seebeck_coefficient_at_that_power_factor_microvolt_per_K": {"300 K": -136, "600 K": -133, "900 K": -135}, "gap_of_these_bands_eV": 3.36}, "ground_state": {"method": "r²SCAN+rVV10", "program": "dft", "energy_above_hull_meV_per_atom": 7, "magnetic_order": "none"}, "notes_on_the_results": {"notes": ["The bands are r²SCAN's, corrected by a fit to HSE06's own levels at 32 k-points. Near the edges the fit misses a point that is left out of it by about 1 meV, on average.", "The bands have a gap of 3.36 eV, against a gap of 2.62 eV in r²SCAN with spin–orbit coupling.", "Within 0.3 eV of their bottom, the conduction bands have minima at Γ (one valley).", "The sums count the calculated bands' states within 1.2 eV of the band edges, with BoltzTraP2's limit on the Fermi function's argument (fd._FD_XMAX) set to 60. For the second set, our script finds the mean squared velocity at each energy in bins of 0.005 meV, on up to eight randomly shifted k-meshes.", "BoltzTraP2 interpolated the bands from 223 k-points that symmetry leaves distinct, and misses further points near the edges by about 1 meV. The crystal's lattice planes lie up to 9.4 Å apart, so each k-point near a band edge was put on a line of 12 across the zone, at right angles to those planes. As a check, the sums were repeated with lines of half as many, with other random shifts. That changes the given tables of Seebeck coefficients and conductivities by 1% or less, with a coefficient's size taken as at least 86 μV/K and at most 500.", "A null Seebeck coefficient at one doping is where the Fermi level would lie over 0.5 eV beyond the gap, which wasn't calculated."]}, "run_times": {"this_property": ["r²SCAN single point, 2 runs (22 atoms): 13 s (3×3×3 k-mesh) and 28 s (54 k-points) on 4 vCPUs (AMD EPYC).", "r²SCAN single point with band energies, 2 runs (22 atoms, 3×3×3 k-mesh): 11 s (bands at 11 k-points) and 14 s (bands at 24 k-points) on 16 vCPUs (AMD EPYC).", "r²SCAN+SOC single point with band energies, 5 runs (22 atoms, 3×3×3 k-mesh): from 12 s (bands at 6 k-points) to 68 s (bands at 36 k-points) on 16 vCPUs, summing to 3.4 min.", "Gaussian-process model of a hybrid's correction to the bands, 3 runs: 1 to 2 s each on 4 vCPUs (AMD EPYC), summing to 4 s.", "HSE06+SOC single point with band energies, 2 runs (22 atoms, 4 k-points, light settings): 6.0 min (bands at 12 k-points) and 11 min (bands at 18 k-points) on 32 vCPUs (Intel Xeon).", "r²SCAN+SOC single point with band energies, 3 runs (22 atoms, 3×3×3 k-mesh): from 75 s (bands at 58 k-points) to 3.0 min (bands at 57 k-points) on 16 vCPUs (Intel Xeon), summing to 7.1 min.", "BoltzTraP2, band interpolation and Boltzmann transport, 2 runs (22 atoms, 10 bands): 10 s (150 irreducible k-points) and 12 s (223 irreducible k-points) on 4 vCPUs (AMD EPYC).", "BoltzTraP2, band interpolation and search for valleys (22 atoms, 10 bands, 56 irreducible k-points): 4 s on 4 vCPUs (AMD EPYC).", "Together these used 12 vCPU-hours."]}}